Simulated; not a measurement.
{"property": "hyperfine couplings of a paramagnetic defect, as ESR and ENDOR would see them", "host": "tetragonal SrTiO₃", "formula": "SrTiO3", "defect": "Ag on a site of Ti", "symbol": "Ag_Ti", "charge": 0, "spin_S": "1/2", "method": "Every coupling is calculated by DFT, and not measured, in the plane-wave PAW program VASP 6.6.1 (a patched build), with the tensors as in Szász, Hornos, Marsman and Gali (Phys. Rev. B 88, 075202). Each is under its method's name: the screened hybrid HSE06; DD-PBE0, an unscreened hybrid with a share of 1/ε∞ = 0.177 of exact exchange (with ε∞ from r²SCAN in our DFT code); the meta-GGA r²SCAN; or the GGA PBEsol. With less exact exchange a trapped carrier tends to spread further. The cell has 130 sites, on r²SCAN's lattice from our DFT code, with the Γ point alone, a cutoff of 400 eV and the PAW files Ag_sv_GW, O, Sr_sv_GW and Ti_sv. The starting structure and the spin came from an earlier search over sites, shapes and spins, in r²SCAN and HSE06 in our DFT code. HSE06 relaxed it at that spin, aiming at forces under 0.05 eV/Å. Each method was then made self-consistent at that one structure and spin, from HSE06's orbitals. The contact term includes VASP's perturbative term for the core's polarisation at Ag, O and Ti, which VASP finds with a GGA's potential in every method. It leaves out the frozen core's polarisation at Sr. The calculation is scalar-relativistic, with no spin–orbit coupling, and so has no g shift and no orbital term. It has no vibrations either. Nuclear spins, moments and abundances are from EasySpin's table, after Stone (IAEA INDC(NDS)-0658 and 0650).", "lab_check": "For transition-metal guests' own nuclei, the method missed its check against 28 measured couplings: HSE06's median error in a coupling's size was 39%, with 8 within 30%. DD-PBE0's was 39%, r²SCAN's 51% and PBEsol's 48%. Even the 16 d³ and d⁵ ions of V to Fe, which have little orbital moment, were all too small in size in HSE06, by 30 to 57%. The 5 d⁷ and d⁸ ions of Co, Ni and Cu, whose orbital term is left out, were all too large, by 15 to 216%. For nuclei other than transition-metal guests' own, the method passed its check against 73 measured couplings of 45 centres: HSE06's median error in a coupling's size was 7%, with 65 within 30%. DD-PBE0's was 7%, r²SCAN's 10% and PBEsol's 19%. HSE06's median error in 16 measured quadrupole couplings' sizes was 8%, and 58 of 71 centres had the point group of their source's model. Signs weren't checked, and many of the measured values were read from abstracts or from others' tables. Another 8 measured centres have no finished calculation.", "known_error": "In tests in HSE06 on a few centres, the largest coupling of the atom with the most spin changed by up to 7% in a cell twice as large (5 centres, in SiC, AlN, Si₃N₄ and HfO₂), by up to 3% with a higher cutoff and finer grids (9 centres), and by under 1% when relaxed further (10). In the first two of those tests, weaker couplings changed by up to 11% and 6%. All of those were at the Γ point. For five more centres in smaller cells of InGaZnO₄, In₂O₃ and ZnO, three of them at a mean-value point, the higher cutoff and finer grids changed none by over 4%. In narrower gaps the spin reaches further, and the errors are larger: for Se⁺ in Si, in PBEsol, 512 sites on a mesh changed the nearest Si's coupling by about 20%, and a weaker one by over a factor of two. Each PAW file was tested on a few small radicals or free ions, against all-electron X2C in PySCF in the same functional, with the coupling's operator by our own code. Each isotope below has VASP's error in a for the worst test with s-like spin, and for the worst with pure p or d spin, whose a comes from polarisation alone, where there was such a test. Those errors are percentages of the all-electron HSE06 value, and a positive one lies on the side away from zero. With p or d spin, much of r²SCAN's and PBEsol's difference from HSE06 in a is this error in the core's treatment, so b and the atoms' spins compare the functionals more fairly. The field gradients weren't tested in that way. Quadrupole couplings of B, Zn, Ga, Ge and In may be somewhat off. Searching 47 defects again, with three times the random moves, found a state that was over 0.1 eV lower at 5 of their 154 stable charges (3%), all in oxides.", "definitions": "Couplings are for H = S·A·I, with the state's whole spin S, and include the sign of the isotope's magnetic moment. The isotropic part a is the contact term. The axial part b is half of the dipolar principal value of largest size, so an axial tensor has a + 2b along its axis and a − b across it. At g = 2, 28.0 MHz splits a line by 1 mT. Vzz is the electric field gradient's principal value of largest size, and η is |Vxx − Vyy|/|Vzz|. In the methods other than HSE06, b and Vzz are from the principal values whose axes lie nearest to HSE06's. An atom's spin is the net spin, in electrons, of all the space that is nearer to it than to any other atom, so a vacancy's is shared among its neighbours. The parts by angular momentum are those within its PAW sphere, which misses much of a diffuse orbital and can take in some of a neighbour's. Places are in Å from the defect's middle. They and the axes are in the Cartesian frame of the primitive cell below. A small v is a vacancy.", "notes": ["In the search this charge was never the lowest, at any Fermi level in the gap, so it would be seen only out of equilibrium, as after light or irradiation.", "Spin lies in the d shell of Ag. Except in high-spin d⁵ and octahedral d³, the missing orbital term can change its couplings by up to a factor of three, or even their sign.", "A list of an atom's neighbours stops at twelve, so more can lie within its range of lengths.", "In the search for starts, HSE06's perfect cell of this host gained energy by distorting, so some of the distortion here may be the host's own."], "structure_in_HSE06": {"in_words": "One Ag lies on a 6-fold site of Ti, with 6 O at 1.97 to 2.11 Å.", "atoms_as_element_x_y_z_spin": ["Ag 0.00 0.00 0.00 0.37", "O 1.26 1.51 -0.09 0.04", "O 0.00 -0.15 -1.97 0.04", "O -1.29 -1.51 0.12 0.03", "O -0.02 0.16 1.99 0.03", "O 1.58 -1.37 0.13 0.21", "O -1.63 1.34 -0.10 0.19", "Sr -2.71 0.01 1.91 0.00", "Sr 0.06 -2.76 1.92 0.00", "Sr 0.04 2.77 1.91 0.00", "Sr -2.72 0.00 -2.00 0.00", "Sr 0.04 -2.75 -1.98 0.00", "Sr 2.76 0.02 -1.97 0.00", "Sr 2.79 0.01 1.93 0.00", "Sr 0.04 2.76 -1.99 0.00"]}, "spin_on_all_atoms_by_element": {"HSE06": {"Ag": 0.37, "O": 0.58, "Sr": -0.01, "Ti": 0.06}, "DD-PBE0": {"Ag": 0.36, "O": 0.58, "Sr": -0.01, "Ti": 0.06}, "r²SCAN": {"Ag": 0.36, "O": 0.58, "Sr": -0.01, "Ti": 0.07}, "PBEsol": {"Ag": 0.34, "O": 0.6, "Sr": -0.01, "Ti": 0.08}}, "isotopes": {"¹⁰⁷Ag": {"I": "1/2", "γ/2π_MHz/T": -1.731, "natural_abundance_percent": 51.839, "tests_on_radicals": {"with pure d spin": {"all_electron_a_in_HSE06_MHz": 108, "VASP's_error_percent": {"HSE06": 2}}, "with s-like spin": {"all_electron_a_in_HSE06_MHz": -1759, "VASP's_error_percent": {"HSE06": 1, "r²SCAN": 1, "PBEsol": 0}}, "VASP's_error_in_b_in_HSE06_percent": 1}}, "¹⁷O": {"I": "5/2", "γ/2π_MHz/T": -5.774, "Q_barn": -0.0256, "natural_abundance_percent": 0.038, "tests_on_radicals": {"with s-like spin": {"all_electron_a_in_HSE06_MHz": -275, "VASP's_error_percent": {"HSE06": 3, "r²SCAN": 15, "PBEsol": 6}}, "with pure p spin": {"all_electron_a_in_HSE06_MHz": -58.8, "VASP's_error_percent": {"HSE06": 5, "r²SCAN": 69, "PBEsol": 19}}, "VASP's_error_in_b_in_HSE06_percent": 2}}, "⁴⁷Ti": {"I": "5/2", "γ/2π_MHz/T": -2.404, "Q_barn": 0.302, "natural_abundance_percent": 7.44, "tests_on_radicals": {"with pure d spin": {"all_electron_a_in_HSE06_MHz": 54.8, "VASP's_error_percent": {"HSE06": 21, "r²SCAN": -7}}, "with s-like spin": {"all_electron_a_in_HSE06_MHz": -40.1, "VASP's_error_percent": {"HSE06": -18, "r²SCAN": 28, "PBEsol": -20}}, "VASP's_error_in_b_in_HSE06_percent": 6}}, "⁸⁷Sr": {"I": "9/2", "γ/2π_MHz/T": -1.851, "Q_barn": 0.305, "natural_abundance_percent": 7.0, "tests_on_radicals": {"with s-like spin": {"all_electron_a_in_HSE06_MHz": -405, "VASP's_error_percent": {"HSE06": -2, "r²SCAN": 24, "PBEsol": -1}}, "VASP's_error_in_b_in_HSE06_percent": 8}}}, "about_the_shells": "No symmetry was imposed on the runs. The approximate point group has those of the crystal's operations that keep the nearby atoms within 0.07 Å (0.2 Å in a flexible network, if its bonds match), and the main spins and their couplings within 15%, in HSE06 or on a mesh if one was run. Spins and tensors are averaged over it, since the supercell and its k-point often have less symmetry than the defect. Where they split like nuclei by more than that, the group found is too low. A shell is the nuclei of one element that lie about as far from the defect's middle and whose principal values match within about 5% of the largest, by symmetry or by chance. Its values are their mean, and its place, neighbours and axis are those of one of them. Only the defect's own atoms, those with the most spin and the most strongly coupled are given, and none that lies nearly as close to the defect's image in the next cell. The values are for one frozen structure, whose spin can be gathered on fewer atoms than ESR finds. A real centre that hops or tunnels between like distortions shows their average, and one on another of the host's sites may differ.", "approximate_point_group": "C1", "shells": [{"nucleus": "¹⁰⁷Ag", "count": 1, "role": "the defect's own and the one with the most spin in HSE06", "place_Å": "0.00 0.00 0.00", "neighbours": "6 O at 1.97 to 2.11 Å", "spin_on_each_atom": {"HSE06": 0.37, "DD-PBE0": 0.362, "r²SCAN": 0.362, "PBEsol": 0.336}, "spin_in_its_sphere_in_HSE06": {"s": -0.003, "p": -0.006, "d": 0.386}, "isotropic_a_MHz": {"HSE06": 70.9, "DD-PBE0": 60.7, "r²SCAN": 59.0, "PBEsol": 30.4}, "core's_part_of_a_in_HSE06_MHz": 16.8, "axial_b_MHz": {"HSE06": -26.3, "DD-PBE0": -25.7, "r²SCAN": -23.7, "PBEsol": -23.6}, "principal_values_in_HSE06_MHz": [98.2, 96.3, 18.2], "axis_of_b_in_HSE06": "0.76 -0.65 0.05"}, {"nucleus": "¹⁷O", "count": 1, "place_Å": "1.58 -1.37 0.13", "from_the_nearest_atom_with_the_most_spin_Å": 2.1, "neighbours": "1 Ti at 1.87 Å, 1 Ag at 2.10 Å and 3 Sr at 2.57 to 2.78 Å", "spin_on_each_atom": {"HSE06": 0.211, "DD-PBE0": 0.208, "r²SCAN": 0.203, "PBEsol": 0.197}, "spin_in_its_sphere_in_HSE06": {"s": 0.012, "p": 0.188}, "isotropic_a_MHz": {"HSE06": -86.1, "DD-PBE0": -80.1, "r²SCAN": -88.2, "PBEsol": -67.4}, "core's_part_of_a_in_HSE06_MHz": 29.7, "axial_b_MHz": {"HSE06": -34.7, "DD-PBE0": -34.0, "r²SCAN": -33.3, "PBEsol": -31.0}, "principal_values_in_HSE06_MHz": [-156, -51.4, -51.3], "axis_of_b_in_HSE06": "0.76 -0.64 0.10", "quadrupole_coupling_eQVzz/h_MHz": {"HSE06": -5.15, "DD-PBE0": -4.99, "r²SCAN": -4.77, "PBEsol": -4.45}, "η_in_HSE06": 0.05}, {"nucleus": "¹⁷O", "count": 1, "place_Å": "-1.63 1.34 -0.10", "from_the_nearest_atom_with_the_most_spin_Å": 2.11, "neighbours": "1 Ti at 1.85 Å, 1 Ag at 2.11 Å and 2 Sr at 2.58 to 2.64 Å", "spin_on_each_atom": {"HSE06": 0.186, "DD-PBE0": 0.185, "r²SCAN": 0.182, "PBEsol": 0.179}, "spin_in_its_sphere_in_HSE06": {"s": 0.011, "p": 0.165}, "isotropic_a_MHz": {"HSE06": -84.0, "DD-PBE0": -78.7, "r²SCAN": -85.8, "PBEsol": -67.5}, "core's_part_of_a_in_HSE06_MHz": 26.2, "axial_b_MHz": {"HSE06": -30.6, "DD-PBE0": -30.2, "r²SCAN": -29.8, "PBEsol": -28.1}, "principal_values_in_HSE06_MHz": [-145, -53.4, -53.4], "axis_of_b_in_HSE06": "0.82 -0.58 0.05", "quadrupole_coupling_eQVzz/h_MHz": {"HSE06": -4.49, "DD-PBE0": -4.38, "r²SCAN": -4.22, "PBEsol": -3.97}, "η_in_HSE06": 0.05}, {"nucleus": "¹⁷O", "count": 1, "place_Å": "0.00 -0.15 -1.97", "from_the_nearest_atom_with_the_most_spin_Å": 1.97, "neighbours": "1 Ag at 1.97 Å, 1 Ti at 2.03 Å and 3 Sr at 2.60 to 2.77 Å", "spin_on_each_atom": {"HSE06": 0.041, "DD-PBE0": 0.04, "r²SCAN": 0.038, "PBEsol": 0.039}, "spin_in_its_sphere_in_HSE06": {"s": 0.002, "p": 0.036}, "isotropic_a_MHz": {"HSE06": -15.2, "DD-PBE0": -14.6, "r²SCAN": -17.7, "PBEsol": -13.5}, "core's_part_of_a_in_HSE06_MHz": 5.79, "axial_b_MHz": {"HSE06": -7.55, "DD-PBE0": -7.36, "r²SCAN": -6.99, "PBEsol": -6.65}, "principal_values_in_HSE06_MHz": [-30.3, -7.72, -7.66], "axis_of_b_in_HSE06": "0.04 0.07 1.00", "quadrupole_coupling_eQVzz/h_MHz": {"HSE06": -9.57, "DD-PBE0": -9.34, "r²SCAN": -9.02, "PBEsol": -8.55}, "η_in_HSE06": 0.03}, {"nucleus": "¹⁷O", "count": 1, "place_Å": "1.26 1.51 -0.09", "from_the_nearest_atom_with_the_most_spin_Å": 1.97, "neighbours": "1 Ag at 1.97 Å, 1 Ti at 2.02 Å and 3 Sr at 2.59 to 2.83 Å", "spin_on_each_atom": {"HSE06": 0.038, "DD-PBE0": 0.038, "r²SCAN": 0.035, "PBEsol": 0.036}, "spin_in_its_sphere_in_HSE06": {"s": 0.002, "p": 0.034}, "isotropic_a_MHz": {"HSE06": -13.8, "DD-PBE0": -13.1, "r²SCAN": -15.9, "PBEsol": -11.6}, "core's_part_of_a_in_HSE06_MHz": 5.5, "axial_b_MHz": {"HSE06": -7.18, "DD-PBE0": -6.99, "r²SCAN": -6.58, "PBEsol": -6.32}, "principal_values_in_HSE06_MHz": [-28.2, -6.67, -6.62], "axis_of_b_in_HSE06": "0.62 0.78 -0.10", "quadrupole_coupling_eQVzz/h_MHz": {"HSE06": -9.68, "DD-PBE0": -9.45, "r²SCAN": -9.13, "PBEsol": -8.68}, "η_in_HSE06": 0.01}, {"nucleus": "¹⁷O", "count": 1, "place_Å": "-0.02 0.16 1.99", "from_the_nearest_atom_with_the_most_spin_Å": 1.99, "neighbours": "1 Ti at 1.96 Å, 1 Ag at 1.99 Å and 3 Sr at 2.62 to 2.82 Å", "spin_on_each_atom": {"HSE06": 0.032, "DD-PBE0": 0.032, "r²SCAN": 0.032, "PBEsol": 0.034}, "spin_in_its_sphere_in_HSE06": {"s": 0.002, "p": 0.028}, "isotropic_a_MHz": {"HSE06": -15.0, "DD-PBE0": -14.5, "r²SCAN": -17.2, "PBEsol": -13.6}, "core's_part_of_a_in_HSE06_MHz": 4.54, "axial_b_MHz": {"HSE06": -5.98, "DD-PBE0": -6.0, "r²SCAN": -5.95, "PBEsol": -5.86}, "principal_values_in_HSE06_MHz": [-26.9, -9.01, -8.99], "axis_of_b_in_HSE06": "0.00 0.14 0.99", "quadrupole_coupling_eQVzz/h_MHz": {"HSE06": -7.95, "DD-PBE0": -7.76, "r²SCAN": -7.5, "PBEsol": -7.1}, "η_in_HSE06": 0.02}, {"nucleus": "⁴⁷Ti", "count": 2, "place_Å": "2.84 -2.75 -0.03", "from_the_nearest_atom_with_the_most_spin_Å": 3.96, "neighbours": "6 O at 1.87 to 2.05 Å", "spin_on_each_atom": {"HSE06": 0.02, "DD-PBE0": 0.021, "r²SCAN": 0.023, "PBEsol": 0.025}, "spin_in_its_sphere_in_HSE06": {"s": 0.003, "p": 0.009, "d": 0.018}, "isotropic_a_MHz": {"HSE06": -11.8, "DD-PBE0": -11.5, "r²SCAN": -13.4, "PBEsol": -10.3}, "core's_part_of_a_in_HSE06_MHz": 1.03, "axial_b_MHz": {"HSE06": -2.48, "DD-PBE0": -2.52, "r²SCAN": -2.55, "PBEsol": -2.64}, "principal_values_in_HSE06_MHz": [-16.7, -9.4, -9.19], "axis_of_b_in_HSE06": "-0.63 0.77 0.11", "η_in_HSE06": 0.36}, {"nucleus": "⁸⁷Sr", "count": 2, "place_Å": "2.79 0.01 1.93", "from_the_nearest_atom_with_the_most_spin_Å": 3.39, "neighbours": "12 O at 2.57 to 2.95 Å", "spin_on_each_atom": {"HSE06": -0.002, "DD-PBE0": -0.001, "r²SCAN": -0.001, "PBEsol": -0.001}, "spin_in_its_sphere_in_HSE06": {"s": -0.001, "d": -0.001}, "isotropic_a_MHz": {"HSE06": 0.79, "DD-PBE0": 0.73, "r²SCAN": 1.35, "PBEsol": 0.79}, "axial_b_MHz": {"HSE06": -0.02, "DD-PBE0": -0.02, "r²SCAN": -0.02, "PBEsol": -0.02}, "principal_values_in_HSE06_MHz": [0.82, 0.8, 0.76], "η_in_HSE06": 0.89}], "agreement_between_methods": {"about": "Each is against HSE06. The overlap is 1 − Σ|s − s′|/Σ(|s| + |s′|) over all atoms, and is 1 where their spins are the same. The counts and the mean are over the shells above that have a principal value of 5 MHz or more in HSE06, and the mean is of the changes' sizes, in the principal value whose axis lies nearest to that of HSE06's largest.", "DD-PBE0": {"overlap_of_the_atoms'_spins": 0.99, "shells_with_the_same_sign_of_a": "7 of 7", "same_strongest_shell": true, "mean_change_in_the_largest_principal_value_percent": 4}, "r²SCAN": {"overlap_of_the_atoms'_spins": 0.97, "shells_with_the_same_sign_of_a": "7 of 7", "same_strongest_shell": true, "mean_change_in_the_largest_principal_value_percent": 6}, "PBEsol": {"overlap_of_the_atoms'_spins": 0.94, "shells_with_the_same_sign_of_a": "7 of 7", "same_strongest_shell": true, "mean_change_in_the_largest_principal_value_percent": 16}}, "host_crystal": {"space_group": "I4/mcm", "primitive_cell_Å": ["-5.5178 0.0000 0.0000", "0.0000 -5.5178 0.0000", "2.7589 2.7589 3.9129"], "supercell_matrix": [[-2, 1, 0], [-1, -1, 1], [2, 1, 3]], "nearest_image_Å": 12.3}, "run_times": ["a rough start in PBEsol or PBEsol+U, an HSE06 relaxation, and the couplings in HSE06 and then in the three other methods, in VASP (130 atoms): 6,503 s on 16 vCPUs (Intel Xeon)."]}